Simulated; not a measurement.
{"film": "amorphous Ga–Zn oxide (Ga:Zn = 1:1)", "defect": "an oxygen vacancy", "method": "Plane-wave PAW DFT in VASP 6.6.1, with the potentials In_d, Ga_d_GW, Zn, O and H, at 450 eV, in a periodic amorphous cell of about 72 metal atoms, made self-consistent at the one k-point (¼, ¼, ¼). Each run begins with a rough one in PBEsol, which in a charged cell gives a BRMIX warning, as it starts from neutral atoms. Every run is a single point at a structure that r²SCAN relaxed in our DFT code, in a cell that a learned potential had quenched. A defect's structure is a minimum from a search about one site. It needn't be the lowest there, nor its charge the stable one. The cell has one defect for about 100 O, and a uniform background cancels any charge. Its O are matched to the perfect film's by the least movement, which also names any vacant site, and a distance from the defect is from the nearest of that site and its H. r²SCAN and LAK are meta-GGAs, and HSE06 is a screened hybrid. A shift is a core electron's binding energy, as XPS sees it, less its element's mean in the perfect cell. An initial-state shift has no hole, and is that of the depth of r²SCAN's 1s level, for the metals too. A shift with the hole comes from the cost in total energy of taking an electron from one atom's O 1s, In 3d, Ga 2p or Zn 2p shell and out of the cell, while the valence electrons relax, without spin, and the atoms and the other core electrons are held. That cost less the 1s level's depth is set against its mean over eight O, or two atoms of that metal, drawn at random from the perfect cell, and the difference is added to the initial-state shift. A defect's cell is aligned with the perfect one on the levels of the half of the atoms that lie furthest from the defect. The atoms described are any hydroxyl's O, the nearest metal to any H on metal and, where electrons are trapped, the nearby metal or pair of metals whose spheres gain most s electrons in r²SCAN. Beside an H, those must also match the metals that hold the electrons in our DFT code. If that leaves no O or no metal, the most changed one is added, which is that within 4 Å whose 1s level the defect moves most, up or down. In, Ga and Zn count as bonded to O within 2.65, 2.35 and 2.5 Å, and to H within 2.45, 2.2 and 2.25, and H to O within 1.3.", "film's_making": "The film is modelled by 8 cubic, periodic and stoichiometric cells of 162 atoms, with no surface and no hydrogen of their own. A learned potential cooled each from a melt, at 10 K/ps from 1,900 to 700 K, at no pressure. r²SCAN relaxed the cells to zero pressure, though a cube keeps a shear stress of about 1 GPa, and aged them: it put a vacancy (neutral, and +2) or a proton at each O, or a hydride beside each metal atom, relaxed, undid that and relaxed again, and kept any form that was over 0.04 eV lower with no O–O or metal–metal bond. A wider search can still find lower ones. A sputtered or ALD film isn't made so, and its structure may differ.", "known_errors": "An initial-state shift can have the wrong sign beside a defect: in our first 450 or so defects, r²SCAN's hole added 0.4 to 1.0 eV at a hydroxyl, and took 0.3 to 1.0 eV from a metal with trapped electrons, 0.2 ± 0.1 from a hydride's metal and 0.1 ± 0.2 from an O beside a vacancy. Beside a charged defect that was alone, with no free carriers, the shifts would be roughly 0.2 eV higher for each positive charge and lower for each negative one, which can be 100% of them, and that isn't added. The few drawn atoms leave the zero of the shifts with a hole unsure by about 0.04 eV, or 8% of a shift of 0.5 eV. In five defects' cells, a cutoff of 600 eV or four k-points moved r²SCAN's shifts by at most 0.01 eV, or 2% of their mean size. Between gases, such shifts were within about 5% of those of PySCF with all electrons, though each metal had only two or three gases. No larger cell was tried, and no second code has repeated a film.", "lab_check": "Against hydroxyls' measured O 1s shifts in eight crystalline hydroxides and oxyhydroxides, r²SCAN's were 14% (0.16 eV) off on average, mostly too small, which passes our bar of 25%. LAK's and HSE06's were 12% off. In amorphous InGaZnO₄, ZnGa₂O₄ and ZnAl₂O₄, seven separations of O 1s from a metal's line, less the same in that metal's own oxide, were 92% (0.23 eV) off in r²SCAN, which misses that bar, though the sources themselves scatter by 0.1 to 0.3 eV. The shifts of metal–metal bonds in GaSe and InSe had the right sign and were 33% too small, but are too few for a test. No shift at a vacancy or a hydride was checked.", "series": "XPS shifts: oxygen vacancies in amorphous Ga–Zn oxide (Ga:Zn = 1:1)", "cell": {"name": "cell 3, site 78", "atoms_with_no_defect": "Ga36 Zn36 O90", "side_Å": 12.71, "film's_density_g/cm³": 5.17}, "charge": "0", "metals_about_the_vacant_site_in_the_perfect_film": "GaZn2", "atoms_within_4_Å_of_the_defect_or_described_below,_by_their_numbers_in_this_cell,_xyz_in_Å": "the vacant site: 0.00 0.00 0.00; Ga 19: -0.60 1.33 -0.30; Zn 46: 1.03 -0.55 -1.11; Zn 56: -1.26 -0.96 0.83; O 114: -0.53 -0.49 2.64; O 98: -0.96 2.15 1.60; Zn 69: 0.52 1.16 2.60; O 104: -2.27 1.57 -1.13; O 94: 2.23 -1.98 -0.53; O 121: 0.24 2.91 -0.85; O 105: 1.97 1.82 1.48; O 155: -1.55 -2.73 0.22; O 86: -2.97 0.09 1.18; O 128: 2.24 0.82 -2.14; O 90: 0.52 -0.93 -3.04; Zn 47: 1.83 3.28 0.22; Ga 2: -2.70 1.70 2.03", "atoms": [{"line": "O 1s of atom 94", "is": "the most changed O within 4 Å", "neighbours_(and_how_many_O_each_metal_has)": "Ga at 1.83 Å (4 O), Zn at 1.91 Å (4 O), Zn at 1.94 Å (3 O)", "from_the_defect_Å": 3.03, "in_the_perfect_film": "Ga at 1.81 Å (4 O), Zn at 1.89 Å (4 O), Zn at 1.90 Å (4 O)", "moved_from_there_Å": 0.18, "initial-state_shift_in_r²SCAN_eV": -0.75, "of_which_the_change_from_the_perfect_film_eV": 0.2, "shift_with_the_hole_eV": {"r²SCAN": -0.85, "LAK": -0.86, "HSE06": -0.89}}, {"line": "Ga 2p of atom 19", "is": "a metal with a share of the trapped electrons", "neighbours": "O at 1.87, 1.88 and 2.10 Å; nearest metal Zn at 2.62 Å", "from_the_defect_Å": 1.49, "in_the_perfect_film": "O at 1.79, 1.82, 1.83 and 1.96 Å; nearest metal Zn at 2.99 Å", "moved_from_there_Å": 0.33, "s_electrons_gained_in_r²SCAN": 0.1, "initial-state_shift_in_r²SCAN_eV": 0.14, "of_which_the_change_from_the_perfect_film_eV": 0.4, "shift_with_the_hole_eV": {"r²SCAN": -0.29, "LAK": -0.31, "HSE06": -0.31}}], "other_atoms_within_4_Å": {"columns": "the atom (and its neighbours), its distance from the defect in Å, its initial-state shift in r²SCAN, and the change in that from the perfect film, in eV", "rows": ["Zn 46 (3 O, was 4 O) 1.62 0.34 1.14", "Zn 56 (3 O, was 4 O) 1.79 0.36 0.92", "O 114 (GaZn2) 2.74 -0.21 0.19", "O 98 (Ga2Zn2) 2.84 0.41 -0.12", "Zn 69 (4 O) 2.89 0.09 -0.01", "O 104 (Ga2Zn) 2.98 -0.25 -0.12", "O 121 (Ga2Zn) 3.04 -0.24 -0.19", "O 105 (GaZn2) 3.07 -0.28 0.05", "O 155 (Zn3) 3.15 -0.67 0.13", "O 86 (GaZn2, was Ga2Zn2) 3.19 -0.13 0.00", "O 128 (Ga2Zn) 3.20 -0.50 0.07", "O 90 (GaZn2) 3.23 -0.64 0.11", "Zn 47 (4 O) 3.76 -0.23 -0.05", "Ga 2 (4 O) 3.79 0.21 -0.03"]}, "initial-state_shifts_in_r²SCAN_of_the_cell's_89_O": {"mean_change_from_the_perfect_film_of_the_10_within_4_Å_eV": 0.03, "greatest_eV": {"here": 1.08, "at_the_same_sites_in_the_perfect_film": 1.06}, "number_over_+0.8_eV": {"here": 5, "at_the_same_sites_in_the_perfect_film": 5}}, "mean_seconds_for_one_hole_on_16_vCPUs,_with_the_last_two_starting_from_r²SCAN's_orbitals": {"the start in PBEsol": 195, "r²SCAN": 264, "LAK": 247, "HSE06": 2141}, "run_times": ["r²SCAN ground state, with core levels and field gradients, in VASP, 2 runs (161 to 162 atoms): 385 to 445 s each on 16 vCPUs (Intel Xeon).", "single points with a core hole in r²SCAN, then LAK, then HSE06, in VASP, 2 runs (161 atoms): 2,759 to 2,940 s each on 16 vCPUs (AMD EPYC, Intel Xeon).", "LAK ground state, with core levels and field gradients, in VASP (161 atoms): 631 s on 16 vCPUs (Intel Xeon).", "HSE06 ground state, with core levels and field gradients, in VASP (161 atoms): 2,941 s on 16 vCPUs (Intel Xeon)."]}